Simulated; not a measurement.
{"step": "Al(CH3)2Cl2* → Al(CH3)2Cl* + Cl*", "face": "D0₂₃-ZrAl₃(110)", "about": "Part of a network of reactions for the thermal atomic layer deposition of ZrAl3 on itself. The slab was cut from the crystal at rev-vdW-DF2's lattice (a = 4.007, c = 17.296 Å), and is 8.6 Å thick, with its lowest 57% of atoms held and Al outermost. In rev-vdW-DF2 it had the lowest surface energy of 26 endings of 5 low-index faces that aren't polar, each in its smallest cell, at chemical potentials midway between those of the film's equilibria with its two neighbouring solids. In rev-vdW-DF2's tests of this slab with Cl, CO and an adatom, a finer k-mesh than the energies' moved an energy of adsorption by up to 0.03 eV (1.9%), a wider cell (where the site was the same) by 0.01 eV (0.7%), and more held layers by 0.05 eV (3.6%), where the percentages are of those energies' mean size. The film is taken to be this form of the crystal, though it may grow in another, or be amorphous.", "method": "Plane-wave PAW DFT in our DFT code. rev-vdW-DF2 made the structures and vibrations, from starts that learned potentials proposed, and r²SCAN+rVV10, optB88-vdW and RPBE are single points on those structures. optB88-vdW is close kin to rev-vdW-DF2, so their agreement shows little, and RPBE has no dispersion, so it binds large fragments too weakly. A star marks what is adsorbed. Each fragment is alone in its cell on a clean face, where a film that grows is crowded and rough. Energies are electronic, with no zero-point energy unless they say so. The slab is Al66Zr18, with its lowest 48 atoms held, in a cell of 1.47 nm² by 27.5 Å, with a dipole correction. Its k-mesh is 2×2 shifted for structures and 3×3 shifted for energies, which are extrapolated from a Gaussian smearing of 0.2 eV. Each energy had a search for lower electronic states. rev-vdW-DF2's also tested for a magnet, and the other methods have spin only where it found one. Wavenumbers are with the slab held still, so by the reduced mass the stretch of a bond to one of its atoms is too low, by up to about half where that atom is much the lighter. Reactants and products are each at their lowest found, and apart, from runs that aren't among those timed here. For a metal complex that any cycle doses, a whole silane, H2, O2, O3 and N2O, that is only among the forms in which it lands from the gas. Atoms count as bonded within 1.22 times the sum of their covalent radii plus 0.1 Å, and hollows of different stacking aren't told apart.", "search": "The learned potential PET-MAD began 18 scans and 40 guesses with the bonds half made, and refined the lowest, which it also tried at 24 other places. Another learned potential climbed from 32 copies of the lowest tops. DFT tried 2 of the lowest paths, and a lower one may exist. Moves between sites and conformers are taken to be faster than the step. One calculator jumped between all these structures, which is the likely cause of any warning on its trajectory's energy.", "known_errors": ["Against 15 barriers of small molecules on Ru, Rh, Ir and NiAl, derived from measurements (three are those of functionals that match molecular beams, one of them RPBE), the mean absolute error was 0.41 eV (46% of the mean size) in rev-vdW-DF2, 0.50 (55%) in r²SCAN+rVV10, 0.35 (39%) in optB88-vdW and 0.16 (18%) in RPBE. On average rev-vdW-DF2 put the 7 from the gas 0.56 eV (77%) too low, the 5 splittings on the surface 0.29 eV (31%) too low and the 3 recombinations 0.28 eV (22%) too high. In rev-vdW-DF2, 29 differences between them of over 0.2 eV (0.87 on average) were 58% off, and 86% had the right sign. So rev-vdW-DF2 missed our pass mark (0.2 eV and 25%, with differences under 50% off and 85% right in sign). RPBE met it. Trends between faces are barely tested. No measured case had a halogen, a precursor or a large ligand, or was on Mo or a silicide.", "In all 26 whole reactions that were checked against tabulated enthalpies (of metal halides, carbonyls and RuO₄), all four methods put the way from the gaseous precursor to the film too far uphill, by a mean 1.6 to 1.9 eV a molecule (47% to 57% of the mean size). Their spread doesn't show this error, and how it's shared among the steps is unknown.", "A random 162 steps were searched again on PET-MAD alone, about three times as hard and from another seed. In rev-vdW-DF2 its top was over 0.1 eV lower (about 14% of a typical barrier) in 24, and that much higher in 11. Only 10 of the lower ones were converged saddles that lead to the products, and those were at most 0.5 eV lower.", "As a test of the program alone, VASP made r²SCAN+rVV10 single points on the same structures for 1099 steps of smaller fragments without spin. Its barriers differed from our DFT code's by a mean 0.004 eV (0.6% of their mean size), and by at most 0.03."], "outcome": "The top is a saddle that was converged on DFT's forces, with a negative curvature along its mode. DFT relaxations from its two sides gave the structures before and after it. Those could stop at 0.05 eV/Å, so either may be a shelf and no true minimum.", "top_above_the_reactants_eV": {"rev-vdW-DF2": 0.47, "r²SCAN+rVV10": 0.54, "optB88-vdW": 0.49, "RPBE": 0.6, "range": "0.13 eV, 25% of their mean size (0.07 eV without RPBE)"}, "reaction_energy_eV": {"rev-vdW-DF2": -0.4, "r²SCAN+rVV10": -0.48, "optB88-vdW": -0.24, "RPBE": -0.15, "range": "0.33 eV, 104% of their mean size (0.24 eV without RPBE)", "signs": "agree"}, "rates": {"about": "By transition-state theory, at kT/h over the highest in free energy of the top and the two sides, with no tunnelling, diffusion or count of equivalent paths. Where two fragments meet, a constant is per site, and is to be multiplied by both coverages. The adsorbate's atoms vibrate harmonically on a rigid slab, with imaginary modes and those under 50 cm⁻¹ raised to that, which understates the entropy of what is loosely bound.", "°C": [200, 300, 400], "forward": {"rev-vdW-DF2_zero_point_change_to_the_top_eV": -0.01, "rev-vdW-DF2_prefactor_over_the_top_at_300_°C_per_s": "2.6e+12", "log10_rate_constant_per_s": {"rev-vdW-DF2": [7.5, 8.4, 9.0], "r²SCAN+rVV10": [6.8, 7.8, 8.5], "optB88-vdW": [7.3, 8.2, 8.8], "RPBE": [6.1, 7.2, 8.0], "range": [1.4, 1.2, 1.0], "range_without_RPBE": [0.7, 0.6, 0.5]}}, "backward": {"rev-vdW-DF2_zero_point_change_to_the_top_eV": 0.01, "rev-vdW-DF2_prefactor_over_the_top_at_300_°C_per_s": "2.0e+13", "log10_rate_constant_per_s": {"rev-vdW-DF2": [3.9, 5.5, 6.7], "r²SCAN+rVV10": [2.3, 4.2, 5.6], "optB88-vdW": [5.4, 6.8, 7.7], "RPBE": [5.2, 6.6, 7.6], "range": [3.1, 2.6, 2.1], "range_without_RPBE": [3.1, 2.6, 2.1]}}}, "in_rev-vdW-DF2": {"apart": {"Al(CH3)2Cl2*": "Cl to 1 Al (×2)", "Al(CH3)2Cl*": "Al to 3 Al and 1 Zr; C to 1 Al; Cl to 1 Al", "Cl*": "Cl to 2 Al"}, "along_the_path": {"before": {"eV_against_the_top_on_the_structures_mesh": -0.16, "parting_Al1–Cl10_Å": 2.36, "bonded": "Cl to 1 Al (×2)"}, "top": {"eV_against_the_top_on_the_structures_mesh": 0.0, "parting_Al1–Cl10_Å": 2.52, "bonded": "Cl to 1 Al (×2)"}, "after": {"eV_against_the_top_on_the_structures_mesh": -0.75, "parting_Al1–Cl10_Å": 3.79, "bonded": "Al to 2 Al and 1 Zr; C to 1 Al; Cl to 2 Al; Cl to 1 Al"}}, "at_the_top": {"bonds_to_the_slab_Å": {"Cl10–Al(s)": [2.3], "Cl11–Al(s)": [2.33]}, "own_bonds_Å": {"Al1–C2": 1.96, "Al1–C6": 1.96, "Al1–Cl10": 2.52, "Al1–Cl11": 2.45}, "bader_charge_e": -1.01, "bader_charges_e": {"Al1": 2.2, "C2": -0.71, "C6": -0.72, "Cl10": -0.89, "Cl11": -0.89}, "work_function_eV": {"clean": 4.21, "with_it": 4.39}, "largest_move_of_a_slab_atom_Å": 0.16, "wavenumbers_cm-1": "68i 26 38 44 45 105 110 131 137 148 166 178 204 238 249 534 583 668 683 701 707 1176 1183 1391 1393 1395 1401 2921 2925 2983 2996 3017 3018", "structure_Å": "Al1 0.00 0.00 2.86; C2 -1.61 -0.22 3.94; H3 -1.56 -1.15 4.53; H4 -1.75 0.63 4.62; H5 -2.51 -0.29 3.31; C6 1.91 0.31 3.19; H7 2.37 0.92 2.40; H8 2.00 0.88 4.13; H9 2.48 -0.63 3.28; Cl10 -0.47 2.43 2.38; Cl11 0.09 -2.35 2.16; Al(s) -0.75 2.42 0.10; Al(s) 0.34 -2.55 -0.15"}}, "run_times": ["a search for a fragment's poses with the learned potential PET-MAD (95 atoms): 989 s on 16 vCPUs (Intel Xeon).", "a search for a step's saddles with the learned potential PET-MAD (95 atoms): 2,160 s on 16 vCPUs (Intel Xeon).", "rev-vdW-DF2 search for a saddle and its ends in our DFT code, with the learned potential PET-MAD choosing the steps (95 atoms): 650 s on 16 vCPUs (AMD EPYC).", "rev-vdW-DF2 relaxation of a slab in our DFT code (84 atoms): 34 s on 16 vCPUs (Intel Xeon).", "rev-vdW-DF2 single point on a slab in our DFT code, with a search for lower electronic states, 3 runs (84 to 95 atoms): 20 to 504 s each on 16 vCPUs (AMD EPYC, Intel Xeon).", "r²SCAN+rVV10 single point on a slab in our DFT code, with a search for lower electronic states, 2 runs (84 to 95 atoms): 112 to 127 s each on 16 vCPUs (AMD EPYC).", "optB88-vdW single point on a slab in our DFT code, with a search for lower electronic states, 2 runs (84 to 95 atoms): 47 to 71 s each on 16 vCPUs (AMD EPYC).", "RPBE single point on a slab in our DFT code, with a search for lower electronic states, 2 runs (84 to 95 atoms): 30 to 46 s each on 16 vCPUs (AMD EPYC, Intel Xeon).", "searches for saddles and their ends with a learned potential, and not DFT (95 atoms): 22 s on one shared H100.", "rev-vdW-DF2 force constants of an adsorbate by finite differences in our DFT code, 2 runs (95 atoms): 525 to 827 s each on 16 vCPUs (AMD EPYC, Intel Xeon)."]}